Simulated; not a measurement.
{"formula": "MgTiPd2Al2", "space_group": "P-3m1", "property": "orbital make-up of the electronic states", "method": {"name": "r²SCAN, with Löwdin's projections of the states", "program": "our DFT code", "known_error": "In our tests on 61 crystals, our DFT code and VASP agreed within 0.05 eV on a centre and 1 point on a share nine times in ten, but another choice of orbitals often changes a share by 10 to 60% of itself, and typically moves a centre by 0.1 eV, or by 0.3 for an early metal's d and 0.7 for a metal's p."}, "notes": ["Our DFT code projects the states on free atoms' orbitals, made orthogonal by Löwdin's method, and our own script averages over energy, so counts and shares are approximate.", "A shell's centre is the mean energy of the middle 80% of its filled states, over all its element's atoms, and its marks are the means around their 10% and 90% points. Its count includes its share of the bonds, so a formally empty shell has one too.", "Energies are from the Fermi level, and states are counted down to −12 eV, or −17 for Ti 3d and Al 3p. A shell may have gaps between its marks, so its centre is a mean and needn't be a level. Weight in a distant band can pull a mark far out, and the centre too.", "Densities of states are of both spins, and are converged to about 5%, except beside narrow peaks and in dips. Those at the Fermi level are averaged over about 0.1 eV, so beside a steep edge they take in its tail.", "The rest of the states lies in shells that aren't named, such as most elements' outer s, or in no orbital, as between the atoms. Most metals' empty p shells aren't projected on, so their neighbours' counts and shares take in part of that weight."], "caution": "The crystal's structure or ground state is in some doubt; see the notes after the results.", "values": {"filled_shells": {"Ti 3d": {"electrons_per_atom": 2.9, "centre_eV": -1.63, "lower_mark_eV": -4.9, "upper_mark_eV": -0.2}, "Pd 4d": {"electrons_per_atom": 9.3, "centre_eV": -3.81, "lower_mark_eV": -5.0, "upper_mark_eV": -2.3}, "Al 3p": {"electrons_per_atom": 2.5, "centre_eV": -2.95, "lower_mark_eV": -5.9, "upper_mark_eV": -0.5}}, "states_at_the_fermi_level_per_eV_per_atom": 0.58, "mean_states_per_eV_per_atom_in_ranges_from_the_fermi_level": {"−1.5 to 0 eV": 0.56, "−0.3 to 0 eV": 0.57, "0 to 0.3 eV": 0.58, "0 to 1.5 eV": 0.68}, "shares_at_the_fermi_level_percent": {"Ti 3d": 52, "Al 3p": 23, "Pd 4d": 14, "the rest": 10}, "states_at_the_fermi_level_per_eV_per_atom_of_its_element": {"Ti 3d": 1.81, "Pd 4d": 0.25, "Al 3p": 0.4}}, "structure": {"cell": {"a": 4.374, "c": 5.759}, "sites": [["Mg", "1a", 0, 0, 0], ["Ti", "1b", 0, 0, 0.5], ["Pd", "2d", "1/3", "2/3", 0.2551], ["Al", "2d", "1/3", "2/3", 0.7339]], "relaxed_in": "r²SCAN", "starting_structure": "a calculated one from the Alexandria database"}, "ground_state": {"method": "r²SCAN", "program": "our DFT code", "energy_above_hull_meV_per_atom": 96, "magnetic_order": "antiferromagnetic", "kind_of_order_is_decided_in_this_method": false}, "notes_on_the_results": {"notes": ["Within 1.5 eV of the Fermi level the density of states, per eV and atom and averaged over about 0.1 eV, is highest (0.92) at +1.35 eV. Within 1.5 eV of the Fermi level it is lowest (0.43) at −0.95 eV.", "The remaining notes are on the crystal's structure and ground state.", "The magnetic order is undecided, since the lowest states are too close to rank with confidence. Only some starts reach its moments, and DFT often gives such a metal moments that the real one lacks, so this one's may not be real."]}, "run_times": {"this_property": ["Our DFT code, r²SCAN single point with density of states, 2 runs (12 atoms, 1,620-point k-mesh for the density of states, spin-polarised): 80 s (240 k-points) and 2.0 min (840 k-points) on 16 vCPUs."]}}